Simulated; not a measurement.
{"material": "amorphous SiO₂/largely crystalline HfO₂ with an oxide layer of 50% Gd and 50% Ti", "family": "dipole layers between amorphous silica and largely crystalline hafnia", "design": {"dopant": "Gd", "codopant": "Ti", "share": 50}, "added_cations_1e14_per_cm2": {"Gd": 3.63, "Ti": 3.63}, "method": "Learned potentials made this structure. NEP89 quenched the two films, and PET-MAD relaxed them, and then, with every mass set to 25 u, melted the middle of the stack at 5000 K, held it at 3200 K for 4.5 ps, cooled it to 1400 K in 9 ps and then to 100 K, and relaxed it. r²SCAN in VASP at 420 eV (PAW, Γ point, dipole correction) then relaxed it for up to 12 steps, towards 0.12 eV/Å. Atoms tagged 0 stayed where the potentials put them, and those tagged 2 moved as one body. A threshold shift is the vacuum step of a blank, which is the same stack with a layer of HfO₂, less this stack's. The learned potential is poor for open 4f shells, so it melted Y in place of Gd, and only the DFT relaxation tells the two apart. There Gd is trivalent, with its 4f electrons held in the core, so their levels are left out of the gap. Our DFT code has no PAW file of Eu, Gd or Yb with 4f in the core, so VASP calculated these cells. The undoped ones are our DFT code's.", "check_against_measurements": "This method missed its check: for six elements, differences between mean shifts were 0.32 V off, where 0.25 was allowed and predicting no change gives 0.44. That supports a large change's direction, and not its size. The other quantities are unchecked. Measured with Gd alone, in other stacks: about −0.35 V from a cap of unknown dose, though +0.11 V without the gate's silicon overlayer (Caraveo-Frescas et al., Applied Physics Letters, 2012). Measured with Ti alone, in other stacks: about +0.25 V for 1 nm of its oxide (Maeng et al., Applied Physics Letters 96, 082905, 2010).", "limits": "There is no silicon channel, gate metal or fixed charge, and the layer was put at the interface by hand. The potentials have no explicit long-range electrostatics. PET-MAD's energies favour large dipoles more than r²SCAN's do, so it probably exaggerates differences between layers. The slab's free faces can set its gap. The melt's height is fixed by an assumed volume for each oxide, which the added thickness mostly repeats.", "note": "This is one small glass. Its step scatters from glass to glass by 0.6 to 1.2 V, depending on the layer, so only the mean of many is a prediction. A state's shares are of its weight inside VASP's PAW spheres, and another division would give other shares.", "zero_of_the_shifts": "The blank only adds HfO₂ to HfO₂, which should shift nothing, yet its vacuum step lies 0.26 ± 0.05 V from that of the stack with no layer, for an unknown cause. So the zero of these shifts is unsure by about that much, and those from the blank were mostly more negative than the measured ones.", "threshold_shift_of_all_cells_V": {"mean": -0.309, "standard_error": 0.072, "cells": 126, "mean_from_the_stack_with_no_layer": -0.04}, "r2SCAN": {"vacuum_step_hafnia_less_silica_eV": -2.067, "slab_gap_eV": 3.336, "highest_filled_state_shares": {"O": 0.94, "Si": 0.01, "Hf": 0.02, "Ti": 0.02, "Gd": 0.02}, "lowest_empty_state_shares": {"O": 0.09, "Si": 0.0, "Hf": 0.05, "Ti": 0.86, "Gd": 0.0}, "threshold_shift_V": 0.791, "largest_force_left_eV_per_angstrom": 0.153, "dopants": {"Gd": {"effective_coordination_number": 4.64, "oxygen_bond_angstrom": 2.238, "share_of_its_oxygens_on_Si": 0.42, "share_of_its_oxygens_on_Hf": 0.53}, "Ti": {"effective_coordination_number": 4.54, "oxygen_bond_angstrom": 1.897, "share_of_its_oxygens_on_Si": 0.28, "share_of_its_oxygens_on_Hf": 0.67}}, "Si_O_Si_bridges": 41, "oxygens_on_one_Si": 14, "O_O_bonds": 0}, "structure_from_the_learned_potentials": {"cell_angstrom": [10.5, 10.5, 29.0], "elements": "O O O O O O Si O Si Si Si O O O O O Si Si Si O O O O O O Si Si Si O O O Si O O O O Si O O O O Si O O O O Si Si O O Si Si O O Si O O O O O Si Si Si Si O O O Si O O O Si O O Hf O O Hf Hf Hf O O O Hf O O O O Hf O O O Hf O O Hf O O O O Hf O Hf O O Hf O O O O O O Hf Hf Hf O Hf Hf O O O Hf Hf O Hf O O O Hf O Hf O O O O O O O O Hf Hf O O Hf O Ti Ti O Gd O O O O O Ti O O O O O Gd Gd O Ti Gd O", "tags": "0100011001001011101011011001110111101000011011110111000011000001101010102222111211211221221221212221112212222111221111111222111212112121212222111111111111111111111111", "positions_angstrom": [[2.609, 7.785, 8.163], [7.198, 2.569, 11.072], [5.663, 5.964, 8.38], [4.306, 8.141, 6.215], [8.296, 1.01, 6.052], [8.672, 8.418, 11.739], [8.187, 9.882, 11.104], [8.242, 5.737, 7.375], [5.286, 4.387, 8.314], [1.304, 5.981, 11.055], [10.488, 8.053, 6.329], [6.395, 3.799, 7.305], [3.283, 3.268, 14.442], [2.153, 3.563, 5.595], [5.275, 3.743, 9.807], [1.218, 9.838, 9.368], [4.659, 3.451, 13.624], [8.825, 5.439, 5.889], [1.277, 8.254, 8.964], [3.838, 4.085, 7.652], [4.959, 7.239, 11.981], [0.284, 6.226, 12.344], [0.274, 1.742, 5.885], [6.181, 10.015, 14.731], [7.366, 0.044, 12.334], [6.728, 1.001, 6.382], [0.624, 3.317, 6.129], [3.916, 6.189, 12.566], [7.714, 6.88, 9.639], [9.517, 0.167, 10.628], [6.477, 1.127, 8.01], [5.893, 0.128, 9.143], [2.839, 5.678, 11.453], [7.081, 9.781, 9.905], [5.155, 1.084, 10.209], [6.797, 8.0, 7.399], [0.24, 3.52, 9.273], [1.538, 8.068, 5.811], [9.853, 0.628, 8.079], [2.889, 5.972, 6.14], [6.051, 10.086, 5.958], [3.155, 6.93, 15.338], [0.763, 2.019, 9.721], [4.785, 4.361, 5.235], [2.901, 6.555, 13.784], [0.925, 4.732, 10.104], [5.594, 2.515, 10.841], [0.121, 0.542, 9.485], [9.567, 6.902, 5.591], [9.15, 3.622, 9.669], [7.521, 10.477, 13.942], [8.511, 3.522, 11.186], [9.976, 4.324, 5.559], [4.895, 9.647, 8.28], [7.15, 6.618, 8.192], [6.222, 2.207, 5.398], [4.642, 7.648, 15.288], [1.172, 7.42, 10.329], [7.487, 4.775, 5.126], [0.604, 3.731, 7.684], [3.409, 4.463, 6.118], [5.507, 8.925, 6.961], [6.265, 3.812, 5.684], [7.204, 2.56, 15.344], [4.884, 4.983, 13.128], [0.049, 7.833, 7.981], [5.85, 3.054, 14.644], [2.859, 7.511, 6.58], [8.036, 4.931, 11.942], [9.984, 9.557, 5.98], [7.952, 1.462, 14.42], [9.77, 0.587, 6.473], [8.852, 3.609, 21.86], [1.859, 8.86, 21.867], [7.103, 10.274, 22.345], [3.603, 1.214, 23.874], [0.154, 4.816, 20.049], [3.548, 0.503, 18.135], [1.733, 3.308, 19.804], [5.354, 2.361, 23.448], [3.895, 10.127, 16.263], [1.86, 9.693, 18.16], [3.608, 8.905, 23.825], [0.292, 0.644, 18.408], [3.614, 7.322, 20.022], [1.856, 6.138, 22.057], [7.105, 6.465, 23.869], [8.215, 3.893, 15.38], [7.104, 5.024, 22.344], [1.855, 3.61, 21.863], [10.393, 10.018, 16.502], [5.357, 3.607, 21.861], [3.604, 10.273, 22.349], [7.148, 7.565, 19.655], [8.854, 8.858, 21.863], [9.151, 8.496, 16.061], [0.106, 6.464, 23.872], [5.353, 0.886, 22.06], [7.105, 1.215, 23.87], [9.823, 2.345, 17.55], [2.191, 3.576, 16.09], [0.473, 5.07, 17.081], [8.853, 2.362, 23.445], [3.606, 3.656, 23.819], [10.478, 7.492, 20.04], [1.857, 7.609, 23.449], [1.855, 0.888, 22.059], [0.104, 1.216, 23.872], [3.606, 6.463, 23.87], [4.951, 1.84, 18.817], [8.694, 9.395, 14.264], [3.637, 4.529, 20.21], [0.104, 10.275, 22.348], [3.605, 5.024, 22.343], [8.823, 8.748, 19.753], [9.267, 7.428, 17.872], [5.525, 3.556, 19.743], [3.628, 5.853, 18.419], [5.408, 4.777, 18.191], [2.528, 3.978, 18.095], [3.667, 9.917, 20.056], [5.355, 7.61, 23.445], [1.855, 2.361, 23.447], [0.104, 8.906, 23.823], [5.285, 8.554, 19.718], [1.742, 6.789, 18.464], [7.148, 4.762, 20.266], [8.854, 0.885, 22.057], [1.857, 8.446, 19.778], [5.353, 8.858, 21.861], [6.935, 0.793, 18.48], [7.005, 10.033, 20.245], [5.355, 6.136, 22.055], [2.132, 1.494, 19.238], [7.102, 8.907, 23.82], [10.417, 2.248, 19.931], [7.105, 3.658, 23.822], [2.161, 1.591, 16.669], [0.102, 3.657, 23.819], [0.104, 5.025, 22.345], [8.855, 7.61, 23.448], [8.855, 6.137, 22.058], [0.148, 10.001, 20.15], [8.872, 3.539, 19.761], [7.002, 1.912, 16.804], [5.423, 9.029, 16.102], [0.021, 6.155, 18.577], [7.213, 8.233, 16.499], [7.014, 6.35, 17.9], [0.801, 9.122, 13.494], [9.654, 3.046, 12.213], [3.236, 5.581, 16.277], [7.302, 2.309, 19.708], [9.59, 7.033, 14.645], [10.07, 8.02, 13.117], [8.731, 4.793, 18.119], [5.006, 7.364, 17.964], [5.518, 9.877, 18.07], [8.75, 10.31, 18.4], [0.398, 3.564, 15.159], [1.805, 9.982, 15.471], [9.715, 4.625, 13.579], [4.779, 2.597, 12.24], [9.652, 3.834, 16.654], [7.001, 6.799, 11.535], [2.026, 7.931, 15.832]]}, "structure_after_r2SCAN": {"cell_angstrom": [10.5, 10.5, 29.0], "elements": "O O O O O O Si O Si Si Si O O O O O Si Si Si O O O O O O Si Si Si O O O Si O O O O Si O O O O Si O O O O Si Si O O Si Si O O Si O O O O O Si Si Si Si O O O Si O O O Si O O Hf O O Hf Hf Hf O O O Hf O O O O Hf O O O Hf O O Hf O O O O Hf O Hf O O Hf O O O O O O Hf Hf Hf O Hf Hf O O O Hf Hf O Hf O O O Hf O Hf O O O O O O O O Hf Hf O O Hf O Ti Ti O Gd O O O O O Ti O O O O O Gd Gd O Ti Gd O", "tags": "0100011001001011101011011001110111101000011011110111000011000001101010102222111211211221221221212221112212222111221111111222111212112121212222111111111111111111111111", "positions_angstrom": [[2.609, 7.785, 8.163], [7.256, 2.51, 10.99], [5.663, 5.964, 8.38], [4.306, 8.141, 6.215], [8.296, 1.01, 6.052], [8.77, 8.43, 11.735], [8.266, 9.876, 11.073], [8.242, 5.737, 7.375], [5.286, 4.387, 8.314], [1.37, 6.003, 11.012], [10.488, 8.053, 6.329], [6.395, 3.799, 7.305], [3.553, 3.379, 14.428], [2.153, 3.563, 5.595], [5.298, 3.717, 9.796], [1.266, 9.857, 9.314], [4.889, 3.561, 13.55], [8.825, 5.439, 5.889], [1.285, 8.27, 8.948], [3.838, 4.085, 7.652], [5.016, 7.339, 11.819], [0.4, 6.241, 12.334], [0.274, 1.742, 5.885], [6.497, 10.126, 14.755], [7.498, 0.075, 12.315], [6.728, 1.001, 6.382], [0.624, 3.317, 6.129], [4.033, 6.249, 12.422], [7.72, 6.861, 9.646], [9.593, 0.166, 10.609], [6.477, 1.127, 8.01], [5.915, 0.108, 9.141], [2.911, 5.701, 11.381], [7.133, 9.79, 9.897], [5.17, 1.049, 10.219], [6.797, 8.0, 7.399], [0.278, 3.52, 9.262], [1.538, 8.068, 5.811], [9.853, 0.628, 8.079], [2.889, 5.972, 6.14], [6.051, 10.086, 5.958], [3.464, 7.032, 15.234], [0.823, 2.026, 9.7], [4.785, 4.361, 5.235], [3.118, 6.579, 13.721], [0.949, 4.739, 10.101], [5.648, 2.486, 10.806], [0.171, 0.556, 9.455], [9.567, 6.902, 5.591], [9.183, 3.6, 9.612], [7.784, 10.594, 13.898], [8.567, 3.45, 11.125], [9.976, 4.324, 5.559], [4.895, 9.647, 8.28], [7.15, 6.618, 8.192], [6.222, 2.207, 5.398], [4.955, 7.732, 15.138], [1.188, 7.449, 10.32], [7.487, 4.775, 5.126], [0.604, 3.731, 7.684], [3.409, 4.463, 6.118], [5.507, 8.925, 6.961], [6.265, 3.812, 5.684], [7.443, 2.692, 15.262], [5.074, 5.058, 12.921], [0.049, 7.833, 7.981], [6.128, 3.274, 14.554], [2.859, 7.511, 6.58], [8.132, 4.853, 11.898], [9.984, 9.557, 5.98], [8.173, 1.617, 14.301], [9.77, 0.587, 6.473], [9.303, 3.685, 21.711], [2.31, 8.936, 21.718], [7.553, 10.349, 22.196], [4.053, 1.29, 23.725], [0.594, 4.903, 19.971], [3.961, 0.583, 18.09], [2.189, 3.415, 19.667], [5.805, 2.437, 23.299], [4.242, 10.236, 16.225], [2.284, 9.779, 18.087], [4.059, 8.981, 23.676], [0.742, 0.766, 18.237], [4.062, 7.415, 19.871], [2.306, 6.214, 21.908], [7.556, 6.54, 23.72], [8.484, 4.002, 15.352], [7.555, 5.099, 22.194], [2.306, 3.686, 21.713], [10.838, 10.164, 16.383], [5.808, 3.683, 21.712], [4.054, 10.349, 22.199], [7.567, 7.672, 19.503], [9.305, 8.934, 21.714], [9.502, 8.699, 16.013], [0.556, 6.54, 23.722], [5.804, 0.962, 21.91], [7.555, 1.291, 23.72], [9.986, 2.353, 17.441], [2.49, 3.685, 16.072], [0.966, 4.931, 17.118], [9.304, 2.437, 23.296], [4.056, 3.732, 23.67], [10.907, 7.571, 19.919], [2.307, 7.685, 23.3], [2.306, 0.964, 21.91], [0.554, 1.292, 23.723], [4.057, 6.538, 23.721], [5.377, 1.906, 18.761], [9.021, 9.588, 14.226], [4.089, 4.64, 20.092], [0.555, 10.351, 22.198], [4.056, 5.099, 22.194], [9.256, 8.84, 19.604], [9.715, 7.532, 17.748], [5.96, 3.641, 19.607], [4.07, 5.937, 18.277], [5.837, 4.874, 18.069], [3.096, 4.016, 17.993], [4.108, 9.993, 19.953], [5.806, 7.686, 23.296], [2.305, 2.437, 23.298], [0.554, 8.982, 23.674], [5.722, 8.631, 19.588], [2.176, 6.857, 18.358], [7.585, 4.839, 20.129], [9.305, 0.961, 21.908], [2.29, 8.523, 19.647], [5.804, 8.934, 21.711], [7.356, 0.878, 18.346], [7.472, 10.133, 20.11], [5.806, 6.211, 21.906], [2.585, 1.588, 19.185], [7.553, 8.982, 23.67], [10.878, 2.374, 19.7], [7.555, 3.733, 23.672], [2.352, 1.695, 16.667], [0.552, 3.733, 23.669], [0.555, 5.101, 22.195], [9.306, 7.686, 23.299], [9.306, 6.213, 21.908], [0.538, 10.097, 19.992], [9.304, 3.624, 19.628], [7.237, 1.996, 16.695], [5.751, 9.061, 16.077], [0.449, 6.238, 18.486], [7.578, 8.322, 16.394], [7.456, 6.436, 17.725], [1.065, 9.157, 13.368], [9.743, 2.948, 12.108], [3.577, 5.704, 16.203], [7.746, 2.406, 19.538], [9.865, 7.206, 14.67], [10.262, 8.093, 13.075], [9.198, 4.914, 18.032], [5.407, 7.486, 17.792], [5.928, 9.965, 17.984], [9.125, 10.308, 18.172], [0.691, 3.644, 15.079], [2.192, 10.125, 15.255], [9.904, 4.546, 13.453], [4.915, 2.593, 12.249], [9.991, 3.867, 16.558], [7.094, 6.785, 11.592], [2.362, 8.062, 15.732]]}, "run_times": ["melt and quench of 2 cells with the learned potential PET-MAD, 64 runs (166 atoms): 3,699 to 5,642 s each on 4 vCPUs (AMD EPYC).", "r²SCAN relaxation in VASP, 128 runs (166 atoms): 1,316 to 18,866 s each on 16 vCPUs (AMD EPYC, Intel Xeon).", "HSE06 single point in VASP, 4 runs (166 atoms): 1,279 to 2,992 s each on 16 vCPUs (AMD EPYC, Intel Xeon)."]}